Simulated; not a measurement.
{"formula": "AgBi2RuO6", "space_group": "R3", "property": "electric field gradients and quadrupole couplings", "method": {"name": "r²SCAN", "program": "dft", "known_error": "In our tests on 74 crystals, none a known magnet or with a U, 83 quadrupole couplings lay typically 10% from the measured ones, but small ones can be far off, and in four salts with nearly degenerate d orbitals Fe's Mössbauer splittings were mostly 1.6 to 3 times too large."}, "notes": ["The gradients are for atoms at rest. Vzz is the tensor's principal value of largest size. A coupling is the size of eQVzz/h, for the isotope's tabulated quadrupole moment Q (Stone, IAEA, INDC(NDS)-0833, 2021, and for Bi arXiv:2503.19488). A site's number counts its element's sites in the structure's order. The gradients are calculated with harder PAW data than usual, which can change the gradients at elements other than Bi by about a tenth.", "Spin–orbit coupling is left out, which can move the gradients at and beside Bi. In our tests it moved some heavy elements' by next to nothing, and Bi's in Bi₂Se₃ by over half.", "The remaining notes are on the crystal's structure and ground state.", "With spin–orbit coupling a gap in r²SCAN is usually too narrow, so it needn't be nearer the real one than the gap without.", "The magnetic orders were compared without spin–orbit coupling, which is strong on Ru, and can change which is lowest.", "r²SCAN can choose the wrong magnetic order, or give one to a crystal that really has none."], "caution": "The crystal's structure or ground state is in some doubt; see the notes after the results.", "values": {"sites": {"Ag": {"Vzz_1e21_V_per_m2": 12.9, "asymmetry": 0.2}, "Bi1": {"Vzz_1e21_V_per_m2": 14.5, "asymmetry": 0.32, "Vzz_axis": "at 70° to its shortest bond (to O)", "isotope": "209Bi", "quadrupole_coupling_size_MHz": 148, "highest_NQR_line_MHz": 24.4}, "Bi2": {"Vzz_1e21_V_per_m2": -24.3, "asymmetry": 0.03, "Vzz_axis": "at 28° to its shortest bond (to O)", "isotope": "209Bi", "quadrupole_coupling_size_MHz": 248, "highest_NQR_line_MHz": 41.3}, "Ru": {"Vzz_1e21_V_per_m2": 1.95, "asymmetry": 0.15, "isotope": "101Ru", "quadrupole_coupling_size_MHz": 21.7, "highest_NQR_line_MHz": 6.49}, "O1": {"Vzz_1e21_V_per_m2": -4.69, "asymmetry": 0.7, "isotope": "17O", "quadrupole_coupling_size_MHz": 2.9, "highest_NQR_line_MHz": 0.807}, "O2": {"Vzz_1e21_V_per_m2": -4.75, "asymmetry": 0.5, "isotope": "17O", "quadrupole_coupling_size_MHz": 2.94, "highest_NQR_line_MHz": 0.844}}}, "structure": {"cell": {"a": 5.834, "c": 14.26}, "sites": [["Ag", "3a", 0, 0, 0], ["Bi", "3a", 0, 0, 0.2371], ["Bi", "3a", 0, 0, 0.7505], ["Ru", "3a", 0, 0, 0.5366], ["O", "9b", 0.0736, 0.3526, 0.1357], ["O", "9b", 0.0718, 0.6602, 0.2946]], "relaxed_in": "r²SCAN", "starting_structure": "a calculated one from the Alexandria database"}, "ground_state": {"method": "r²SCAN", "program": "dft", "energy_above_hull_meV_per_atom": 47, "magnetic_order": "antiferromagnetic"}, "notes_on_the_results": {"notes": ["By Löwdin's projections, Bi1's p orbital along the axis of Vzz holds 0.51 electrons, and the two across it 0.55 each on average; Bi2's p orbital along the axis of Vzz holds 0.60 electrons, and the two across it 0.52 each on average. These counts move charge from anions to cations, so they compare only between sites with like neighbours, and to about 0.03 electron. In our tests an imbalance of under 0.2 electron followed the gradient poorly.", "The gradients are those of the magnetic state, whose order, uneven filling of the orbitals or slight distortion can give a site a gradient or an asymmetry that the structure's symmetry forbids. Where it makes a site's atoms differ, the largest is given. Vzz runs from −4.69 to +4.00 at O1 and from −4.75 to +3.67 at O2. An NQR line leaves out the hyperfine field of that order, which would split it.", "The remaining notes are on the crystal's structure and ground state.", "A non-collinear magnetic order, of which none was calculated, is likely to be lower.", "In its magnetic order, a distortion strains the crystal by up to 1.7% and shifts atoms by up to 0.06 Å, which is averaged out in the structure that is given.", "Without a U, the gap in r²SCAN of a compound with moments on an open d shell can be several times too narrow."]}, "run_times": {"this_property": ["r²SCAN single point with electric field gradients (20 atoms, 150 k-points, spin-polarised, 800 eV cutoff): 1.8 min on 16 vCPUs (AMD EPYC).", "r²SCAN single point (20 atoms, 150 k-points, spin-polarised): 1.9 min on 16 vCPUs (AMD EPYC).", "Together these used 59 vCPU-minutes."]}}